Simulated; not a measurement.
{"formula": "Y3Os4Si12", "space_group": "Cmce", "property": "plasma frequency and Fermi velocity", "method": {"name": "r²SCAN", "program": "The DFT code and BoltzTraP2 26.3.1", "known_error": "In our tests on 28 metals, its plasma frequencies missed the measured ones by 13% in the median and were mostly too high, most of all in the magnets Fe and FeSn, at 1.7 and 2.6 times the measured."}, "notes": ["BoltzTraP2 interpolated the bands from 1112 irreducible k-points. The sums over the Fermi surface are at 300 K, without spin–orbit coupling. The plasma frequency is Drude's, unscreened. All electrons are taken to have one mean free path λ, which isn't calculated. Correlations that make electrons heavier are left out."], "structure": {"cell": {"a": 18.494, "b": 8.134, "c": 8.138}, "sites": [["Y", "4a", 0, 0, 0], ["Y", "8e", 0.25, 0.2478, 0.25], ["Os", "8d", 0.1686, 0, 0], ["Os", "8f", 0, 0.1274, 0.6276], ["Si", "8d", 0.2948, 0, 0], ["Si", "8f", 0, 0.1665, 0.3338], ["Si", "16g", 0.1172, 0.0028, 0.7267], ["Si", "16g", 0.1172, 0.2267, 0.5045]], "relaxed_in": "r²SCAN", "starting_structure": "a calculated one from the Materials Project"}, "values": {"plasma_frequency_eV": 1.74, "rms_fermi_velocity_1e5_m_per_s": 3.21, "resistivity_times_mean_free_path_1e-16_ohm_m2": 55.5, "lowest_plasma_frequency_eV": 1.67, "highest_plasma_frequency_eV": 1.86, "resistivity_times_mean_free_path_along_best_axis_1e-16_ohm_m2": 50.0, "resistivity_times_mean_free_path_along_worst_axis_1e-16_ohm_m2": 59.9}, "ground_state": {"method": "r²SCAN", "program": "dft", "energy_above_hull_meV_per_atom": 22, "magnetic_order": "none"}, "notes_on_the_results": {"notes": ["The plasma frequency is 1.86 eV along a, 1.68 along b and 1.67 along c, with a root mean square of 1.74. On their own k-mesh, these sums have 0.18 states per eV and atom at the Fermi level.", "The resistivity times λ is 50.0 × 10⁻¹⁶ Ω m² along a, 57.5 along b and 59.9 along c, with a harmonic mean of 55.5."]}, "run_times": {"this_property": ["r²SCAN single point with band energies, 10 runs (38 atoms, 90 k-points): from 28 s (bands at 36 k-points) to 2.0 min (bands at 556 k-points) on 16 vCPUs (AMD EPYC), summing to 15 min.", "BoltzTraP2, band interpolation and Boltzmann transport, 5 runs (38 atoms, 6 bands): from 2 s (36 irreducible k-points) to 6 s (1,112 irreducible k-points) on 4 vCPUs (Intel Xeon), summing to 14 s.", "Together these used 4.0 vCPU-hours."]}}